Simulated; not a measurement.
{"formula": "NbIr", "space_group": "P4/mmm", "property": "relaxed structure and ground state", "method": {"name": "PBE", "program": "dft", "in_general": "The crystal is relaxed with density functional theory in a plane-wave PAW code, using PBE, a GGA functional, with spin. DFT starts from a learned potential's guess (PET-MAD or PET-OMat) where that lies near the starting structure, and from the starting structure too where the guess goes far. A few collinear magnetic orders are tried wherever a moment survives, and the relaxation keeps the starting symmetry unless such an order lowers it. All this is at 0 K, for perfectly ordered crystals, without zero-point energy, spin–orbit coupling, a Hubbard U or long-range dispersion forces."}, "values": {"volume_Å3_per_atom": 16.06, "density_g_per_cm3": 14.74, "formation_energy_eV_per_atom": -0.536, "band_gap_eV": 0.0, "magnetic_order": "none"}, "structure": {"cell": {"a": 2.872, "c": 3.893}, "sites": [["Nb", "1a", 0, 0, 0], ["Ir", "1d", 0.5, 0.5, 0.5]], "relaxed_in": "PBE", "starting_structure": "a measured one from the Crystallography Open Database", "before_relaxation": {"space_group": "P4/mmm", "cell": {"a": 2.848, "c": 3.863}, "sites": [["Nb", "1a", 0, 0, 0], ["Ir", "1d", 0.5, 0.5, 0.5]]}}, "measured": ["Measured at an unlisted temperature: a = 2.848 Å and c = 3.863 Å (Giessen and Grant, Acta Crystallographica, 1964; COD 2310164). The relaxed volume is 2.5% larger."], "notes_on_the_results": {"notes": ["Relaxed NbIr: space group P4/mmm, 2 atoms in the primitive cell, 16.06 Å³ per atom, 14.74 g/cm³", "Neighbours: Nb has 8 Ir at 2.81 Å and 4 Nb at 2.87 Å [cuboctahedron]. Ir has 8 Nb at 2.81 Å and 4 Ir at 2.87 Å [cuboctahedron].", "Formation energy: −0.536 eV per atom, from bcc Nb (space group Im-3m) and fcc Ir (space group Fm-3m).", "Magnetism: no moments. No lower state came from starting with parallel or opposed spins.", "Band gap (PBE): none, so it is a metal. The density of states at the Fermi level, averaged over about 0.1 eV, is 0.82 per eV per atom."]}, "run_times": {"this_calculation": ["PBE single point, 10 runs: from 3 s (2 atoms, 256 k-points, spin-polarised) to 6 s (4 atoms, 864 k-points, spin-polarised, light settings) on 4 vCPUs, summing to 39 s.", "PBE relaxation, 2 runs (2 atoms, 4 steps): 7 s (2,592 k-points) and 9 s (6,144 k-points) on 4 vCPUs (Intel Xeon).", "PBE single point with band energies (2 atoms, 1,372 k-points, bands at 531 k-points): 5 s on 4 vCPUs (Intel Xeon).", "Together these used 4.0 vCPU-minutes."]}}